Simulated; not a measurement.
{"formula": "AgAuBr4", "space_group": "C2/c", "property": "relaxed structure and formation energy", "method": {"name": "r²SCAN+rVV10", "program": "dft", "known_error": "On layered crystals in our tests, it missed measured formation enthalpies by 0.08 eV per atom and volumes by 1.9% on average. Its competing phases and elements may have used any of our builds. Put on one zero, their energies agreed within 0.13 meV per atom in nine of ten, but about one magnetic run in fifty ended in another state."}, "notes": ["A learned potential took the relaxation's first steps, and DFT finished it. No distortion of lower symmetry was looked for, except any that an order of spins or orbitals brings, so the crystal may be unstable against one.", "The values with spin–orbit coupling rest on a further run, with no atom moved. All the others leave it out.", "The hull is built from a list of measured and predicted phases of these elements, in the same method. Most of those were relaxed by a learned potential and then loosely by DFT, which in a few left the potential's cell as it was.", "In our tests the cohesive energies of 22 transition metals missed by 0.4 eV per atom on average, and a compound carries its elements' errors in proportion.", "A label such as Br1 counts that element's sites, in the structure's order.", "The formation energy is relative to fcc Ag, fcc Au and solid Br₂.", "Our list of phases has no other structure of this formula, so none was compared.", "r²SCAN+rVV10 puts Cu's and Ag's filled d levels too high, so such a compound's gap is typically 1 to 2 eV too narrow, and can close."], "caution": "Some of these results are doubtful; see the notes after them.", "values": {"formation_energy_eV_per_atom": -0.293, "energy_above_hull_meV_per_atom": 0, "cohesive_energy_eV_per_atom": 2.44, "band_gap_eV": 0.38, "gap_is_direct": true, "least_direct_gap_eV": 0.38, "density_g_per_cm3": 6.28, "volume_Å3_per_atom": 27.51, "magnetic_order": "none", "formation_energy_with_spin_orbit_eV_per_atom": -0.293, "band_gap_with_spin_orbit_eV": 0.39, "least_direct_gap_with_spin_orbit_eV": 0.39, "dimensions_of_bonding": 2, "is_polar": false, "nearest_neighbours_Å": {"Au–Br": 2.46, "Ag–Br": 2.79}, "neighbours": {"Ag": "6 Br (2 at 2.79, 2 at 2.86 and 2 at 2.97 Å) [AgBr₆ octahedron, angles 73 to 106°]", "Au": "4 Br (2 at 2.46 and 2 at 2.47 Å) [AuBr₄ square]", "Br1": "1 Au at 2.46 Å and 2 Ag at 2.79 and 2.97 Å", "Br2": "1 Au at 2.47 Å and 1 Ag at 2.86 Å (Au–Br–Ag 98°)"}, "shortest_distances_of_other_pairs_Å": {"Ag–Au": 3.94}, "lowest_mixture_of_other_formulas": [{"formula": "AuBr3", "space_group": "P2_1/c", "share_of_atoms": 0.622, "formation_energy_eV_per_atom": -0.172, "structure_is_from": "the Materials Project"}, {"formula": "Ag5Br6", "space_group": "C2/m", "share_of_atoms": 0.367, "formation_energy_eV_per_atom": -0.418, "structure_is_from": "Alexandria"}, {"formula": "Au", "share_of_atoms": 0.011}], "energy_above_that_mixture_meV_per_atom": -33}, "structure": {"cell": {"a": 13.212, "b": 4.137, "c": 13.594, "beta": 117.31}, "sites": [["Ag", "4e", 0, 0.4809, 0.25], ["Au", "4a", 0, 0, 0], ["Br", "8f", 0.1216, 0.0108, 0.4072], ["Br", "8f", 0.142, 0.3278, 0.6522]], "relaxed_in": "r²SCAN+rVV10", "before_relaxation": {"source": "a guess, made by putting other elements into another crystal's structure, and relaxing or resizing it with learned potentials", "space_group": "C2/c", "cell": {"a": 13.546, "b": 4.309, "c": 13.502, "beta": 116.36}, "sites": [["Ag", "4e", 0, 0.4972, 0.25], ["Au", "4a", 0, 0, 0], ["Br", "8f", 0.1173, 0.0217, 0.4029], ["Br", "8f", 0.136, 0.3238, 0.6491]]}}, "notes_on_the_results": {"notes": ["With a gap as narrow as this crystal's, r²SCAN+rVV10 can put the wrong valley lowest, as it does in Ge.", "Through its 6 Br, Ag shares edges with 2 Ag and 2 Au, and corners with 2 Au. Through its 4 Br, Au shares edges with 2 Ag, and corners with 2 Ag.", "The strongest bonds, judged by their lengths, form layers, and the shortest contact between those is Br–Br at 3.54 Å.", "The relaxed crystal is itself among the listed phases, one built by analogy with a form of AgAuCl₄.", "No lower state came from starting with parallel or opposed spins.", "The band gap is direct, at the zone-boundary point k = (1, 0, 0). Here k is in the reciprocal axes of the conventional cell.", "Spin–orbit coupling changes the gap by at most a third, and on average narrows the direct gaps by under a third of the least one, so the bands are taken not to be inverted by it."]}, "run_times": {"relaxation_and_ground_state": ["The learned potential PET-MAD, first guess at the structure, which DFT may not use (12 atoms): 11 s on 4 vCPUs (Intel Xeon).", "r²SCAN+rVV10 single point, 5 runs (12 atoms): from 6 s (36 k-points, light settings) to 18 s (36 k-points, spin-polarised, light settings) on 4 vCPUs, summing to 59 s.", "r²SCAN+rVV10 single point, 2 runs: 7 s (12 atoms, 192 k-points) and 10 s (24 atoms, 20 k-points, spin-polarised, light settings) on 16 vCPUs (AMD EPYC).", "r²SCAN+rVV10 relaxation, 2 runs (12 atoms): 8 s (64 k-points, 7 steps) and 15 s (135 k-points, 2 steps) on 16 vCPUs.", "r²SCAN+rVV10 single point with band energies, 2 runs (12 atoms, 100 k-points): 5 s (bands at 5 k-points) and 12 s (bands at 127 k-points) on 16 vCPUs (AMD EPYC).", "r²SCAN+rVV10+SOC single point with band energies, 2 runs (12 atoms, 36 k-points): 9 s (bands at 11 k-points) and 13 s (with a search for the band edges over many further k-points) on 16 vCPUs.", "Together these used 26 vCPU-minutes."]}}